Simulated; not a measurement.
{"formula": "RbLuO2", "space_group": "P6_3/mmc", "property": "band gap", "method": {"name": "HSE06, without phonons or spin–orbit coupling, but for the values that name the coupling", "program": "dft", "known_error": "In our tests on crystals other than halides to which it gave 4 to 6 eV, HSE06 missed 14 measured band gaps by 0.4 eV on average, nearly always too narrow, and 28 edges of absorption by as much, either way."}, "notes": ["The change that spin–orbit coupling makes to the gap is from HSE06 made self-consistent with it."], "values": {"band_gap_eV": 5.17, "gap_type": "direct", "valence_top_at": "Γ", "conduction_bottom_at": "Γ", "least_direct_gap_eV": 5.17, "band_gap_with_spin_orbit_eV": 5.12, "least_direct_gap_with_spin_orbit_eV": 5.12}, "structure": {"cell": {"a": 3.399, "c": 12.961}, "sites": [["Rb", "2c", "1/3", "2/3", 0.25], ["Lu", "2a", 0, 0, 0], ["O", "4f", "1/3", "2/3", 0.5871]], "relaxed_in": "r²SCAN", "starting_structure": "a calculated one from the Alexandria database"}, "ground_state": {"method": "r²SCAN", "program": "dft", "energy_above_hull_meV_per_atom": 0, "band_gap_eV": 4.03, "magnetic_order": "none"}, "run_times": {"this_property": ["HSE06 single point (8 atoms, 72 k-points): 10 s on 16 vCPUs (Intel Xeon).", "r²SCAN+SOC single point with band energies (8 atoms, 72 k-points, with a search for the band edges over many further k-points): 8 s on 16 vCPUs (Intel Xeon).", "HSE06+SOC single point (8 atoms, 72 k-points): 66 s on 16 vCPUs (Intel Xeon).", "Together these used 22 vCPU-minutes."]}}